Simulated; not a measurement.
{"formula": "Ac2(CN2)NCl", "space_group": "Cmmm", "property": "relaxed structure and formation energy", "method": {"name": "r²SCAN", "program": "dft", "known_error": "On compounds other than oxides and halides in our tests, it missed measured formation enthalpies by 0.06 eV per atom and volumes by 1.6% on average."}, "notes": ["A learned potential took the relaxation's first steps, and DFT finished it. No distortion of lower symmetry was looked for, except any that an order of spins or orbitals brings, so the crystal may be unstable against one.", "The values with spin–orbit coupling rest on a further run, with no atom moved. All the others leave it out.", "The hull is built from a list of measured and predicted phases of these elements, in the same method. Most of those were relaxed by a learned potential and then loosely by DFT, which in a few left the potential's cell as it was.", "A label such as Ac1 counts that element's sites, in the structure's order.", "The formation energy is relative to fcc Ac, graphite, N₂ molecules and Cl₂ molecules.", "Our list of phases has no other structure of this formula, so none was compared.", "Actinium has no stable isotope, so this crystal is radioactive.", "The gap in r²SCAN is typically 20 to 30% too narrow, by our tests."], "values": {"formation_energy_eV_per_atom": -1.542, "energy_above_hull_meV_per_atom": 0, "cohesive_energy_eV_per_atom": 5.87, "band_gap_eV": 1.98, "gap_is_direct": false, "least_direct_gap_eV": 2.67, "density_g_per_cm3": 6.43, "volume_Å3_per_atom": 20.05, "magnetic_order": "none", "formation_energy_with_spin_orbit_eV_per_atom": -1.537, "band_gap_with_spin_orbit_eV": 1.96, "least_direct_gap_with_spin_orbit_eV": 2.65, "dimensions_of_bonding": 3, "is_polar": false, "nearest_neighbours_Å": {"C–N": 1.23, "Ac–N": 2.44, "Ac–Cl": 3.26}, "neighbours": {"Ac1": "4 N (2 at 2.44 and 2 at 2.72 Å) and 4 Cl at 3.37 Å", "Ac2": "6 N (2 at 2.48 and 4 at 2.74 Å) and 1 Cl at 3.26 Å", "C": "2 N at 1.23 Å (180° apart)", "N1": "4 Ac (2 at 2.44 and 2 at 2.48 Å)", "N2": "1 C at 1.23 Å and 3 Ac (1 at 2.72 and 2 at 2.74 Å)", "Cl": "5 Ac (1 at 3.26 and 4 at 3.37 Å)"}, "shortest_distances_of_other_pairs_Å": {"Ac–C": 3.46, "Ac–Ac": 3.87}, "lowest_mixture_of_other_formulas": [{"formula": "Ac2(CN2)3", "space_group": "C2/m", "share_of_atoms": 0.524, "formation_energy_eV_per_atom": -0.928, "structure_is_by_analogy": true}, {"formula": "Ac2NCl3", "space_group": "Ibam", "share_of_atoms": 0.286, "formation_energy_eV_per_atom": -2.533, "structure_is_by_analogy": true}, {"formula": "AcN", "space_group": "P6_3mc", "share_of_atoms": 0.191, "formation_energy_eV_per_atom": -1.291, "structure_is_from": "the Materials Project"}], "energy_above_that_mixture_meV_per_atom": -86}, "structure": {"cell": {"a": 9.962, "b": 13.746, "c": 4.101}, "sites": [["Ac", "4g", 0.2099, 0, 0], ["Ac", "4j", 0, 0.3592, 0.5], ["C", "4e", 0.25, 0.25, 0], ["N", "4h", 0.3436, 0, 0.5], ["N", "8p", 0.1744, 0.3205, 0], ["Cl", "4j", 0, 0.1219, 0.5]], "relaxed_in": "r²SCAN", "before_relaxation": {"source": "a guess, made by putting other elements into another crystal's structure, and relaxing or resizing it with learned potentials", "space_group": "Cmmm", "cell": {"a": 9.958, "b": 13.753, "c": 4.064}, "sites": [["Ac", "4g", 0.2105, 0, 0], ["Ac", "4j", 0, 0.3604, 0.5], ["C", "4e", 0.25, 0.25, 0], ["N", "4h", 0.3473, 0, 0.5], ["N", "8p", 0.1769, 0.3216, 0], ["Cl", "4j", 0, 0.1192, 0.5]]}}, "notes_on_the_results": {"notes": ["Through its 4 N and 4 Cl, Ac1 shares faces with 3 Ac, edges with 6 Ac, and corners with 4 Ac. Through its 6 N and 1 Cl, Ac2 shares edges with 7 Ac, and corners with 4 Ac. That count leaves out C.", "The relaxed crystal is itself among the listed phases, one built by analogy with a form of La₂CN₃Cl.", "No moments survive from a start with parallel spins.", "The band gap is indirect, from the zone-boundary point k = (0, 0, 0.5) to the zone-boundary point k = (0, 1, 0). The least direct gap lies at Γ. Here k is in the reciprocal axes of the conventional cell."]}, "run_times": {"relaxation_and_ground_state": ["The learned potential PET-MAD, first guess at the structure, which DFT may not use (14 atoms): 14 s on 4 vCPUs (Intel Xeon).", "r²SCAN single point, 3 runs (14 atoms): from 13 s (24 k-points) to 37 s (40 k-points, spin-polarised) on 4 vCPUs (AMD EPYC), summing to 78 s.", "r²SCAN relaxation (14 atoms, 40 k-points, 6 steps): 55 s on 4 vCPUs (AMD EPYC).", "r²SCAN single point with band energies (14 atoms, 40 k-points, bands at 64 k-points): 11 s on 16 vCPUs (AMD EPYC).", "r²SCAN single point with band energies (14 atoms, 40 k-points, bands at 19 k-points): 18 s on 4 vCPUs (AMD EPYC).", "r²SCAN+SOC single point with band energies (14 atoms, 24 k-points, bands at 11 k-points): 58 s on 16 vCPUs (AMD EPYC).", "Together these used 29 vCPU-minutes."]}}